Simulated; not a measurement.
{"material": "amorphous Mg₀.₆Ga₀.₄O₁.₂ on monolayer WSe₂", "family": "amorphous insulators on monolayer channels", "design": {"channel": "WSe2", "host": "Mg", "guest": "Ga", "share": 0.4, "nitrogen": 0}, "what": "one cell of amorphous Mg₀.₆Ga₀.₄O₁.₂", "formula": "Ga24Mg36O72", "method": "Quenched from the melt with the learned potential PET-MAD, which also gave the vibrations, and relaxed with its cell in r²SCAN (our DFT code). The gap with vibrations is from one snapshot, so its difference from the gap at rest is noisy. A gap is at Γ. It passes over one filled level for every 20 anions, and up to as many empty ones that are spread over fewer than ten atoms. The optical permittivity is from r²SCAN in VASP.", "check_against_measurements": {"summary": "This method failed its check, against 20 barriers for holes by photoemission on MoS₂ and WS₂ of one or more layers. A change of insulator was 1.31 eV off (root mean square), where 0.5 was allowed and predicting no change gives 1.28. The values were 1.0 eV off, and the worst, one each of TiO₂ and ZnO, 2.5 eV. Three changes of channel on silica were 0.95 eV off, against 0.57. Six conduction edges by internal photoemission were from 0.4 eV too low to 1.4 eV too high. These figures are from before hydrogen was tethered to the anions in the melt. The channel's gap, which the barrier for electrons subtracts, is unchecked, as are the density, the permittivity and the bonds.", "properties": {}}, "caveats": ["By our own rule, a cell is partly crystallised if its cations' strongest Bragg peak is over half a perfect crystal's. Glassy ones have 0.15 to 0.4 of it, and some lie between.", "The hybrid's gaps of these glasses can miss those of real films by about 2 eV either way. Silica's is 9.9 eV against a measured 8.9 (Afanas'ev and Stesmans, 2000)."], "quench_ps": 13.8, "partly_crystallised": false, "density_g_cm3": 4.01, "optical_permittivity_zz": 3.15, "gap_ev": {"r2scan": 3.005, "hse06": 4.046, "dielectric_dependent_pbe0": 5.431, "dielectric_dependent_pbe0_with_vibrations": 5.242}, "cations": {"Ga": {"anions_around": 4.5, "median_bond_angstrom": 1.889}, "Mg": {"anions_around": 4.944, "median_bond_angstrom": 2.048}}, "largest_force_left_ev_angstrom": 0.027, "structure_from_learned_potential": {"lattice_angstrom": [[11.662, 0.0, 0.0], [0.0, 11.662, 0.0], [0.0, 0.0, 11.662]], "sites_fractional": [["O", 0.4059, 0.5173, 0.8538], ["O", 0.3372, 0.7803, 0.8111], ["O", 0.3446, 0.959, 0.6351], ["Ga", 0.1257, 0.5578, 0.2871], ["Ga", 0.053, 0.6305, 0.56], ["Mg", 0.9547, 0.0696, 0.1895], ["O", 0.2563, 0.6459, 0.3276], ["O", 0.9606, 0.0936, 0.3773], ["Ga", 0.5161, 0.8455, 0.1669], ["O", 0.6685, 0.4706, 0.9034], ["Ga", 0.3315, 0.4569, 0.205], ["Mg", 0.4303, 0.2446, 0.6306], ["O", 0.5588, 0.3061, 0.5047], ["Ga", 0.1883, 0.2438, 0.1176], ["Mg", 0.7557, 0.3528, 0.9791], ["O", 0.5371, 0.3203, 0.7577], ["Mg", 0.2931, 0.5851, 0.5066], ["Mg", 0.1982, 0.7948, 0.4162], ["O", 0.0551, 0.5414, 0.4254], ["Ga", 0.5656, 0.2301, 0.888], ["Mg", 0.6739, 0.1618, 0.1964], ["Mg", 0.7783, 0.5812, 0.6226], ["O", 0.2711, 0.1983, 0.6724], ["Mg", 0.3678, 0.4658, 0.9993], ["O", 0.9192, 0.7383, 0.981], ["O", 0.3743, 0.8448, 0.2331], ["Ga", 0.4701, 0.7695, 0.8928], ["O", 0.5731, 0.7189, 0.2638], ["O", 0.0322, 0.838, 0.7724], ["O", 0.1824, 0.7165, 0.5628], ["O", 0.0396, 0.8359, 0.3811], ["O", 0.8336, 0.6432, 0.3046], ["O", 0.8776, 0.2684, 0.898], ["O", 0.5078, 0.1698, 0.2196], ["O", 0.6302, 0.948, 0.1576], ["Mg", 0.5378, 0.6461, 0.5851], ["O", 0.7252, 0.6719, 0.0718], ["Mg", 0.8698, 0.5971, 0.1352], ["Mg", 0.6251, 0.0146, 0.9513], ["Mg", 0.6588, 0.9686, 0.3345], ["Mg", 0.3937, 0.0266, 0.7953], ["O", 0.3783, 0.6383, 0.6398], ["Ga", 0.8364, 0.3246, 0.1995], ["Mg", 0.0181, 0.8491, 0.0654], ["O", 0.4642, 0.7444, 0.05], ["O", 0.1994, 0.4094, 0.2819], ["O", 0.8308, 0.1747, 0.1373], ["O", 0.1058, 0.0441, 0.6092], ["O", 0.7766, 0.2126, 0.609], ["Ga", 0.2582, 0.0763, 0.5569], ["O", 0.3204, 0.4099, 0.529], ["Mg", 0.5413, 0.3409, 0.1838], ["Mg", 0.8955, 0.2261, 0.7306], ["O", 0.5091, 0.0987, 0.6681], ["Mg", 0.1379, 0.1371, 0.7624], ["Mg", 0.7804, 0.8348, 0.0697], ["O", 0.1001, 0.5094, 0.6607], ["O", 0.4776, 0.4901, 0.1353], ["Mg", 0.7989, 0.8223, 0.5569], ["O", 0.9164, 0.9484, 0.5537], ["O", 0.6904, 0.9725, 0.59], ["Ga", 0.9066, 0.7618, 0.8262], ["O", 0.8426, 0.4375, 0.0958], ["O", 0.2596, 0.0963, 0.1101], ["Ga", 0.5258, 0.9686, 0.573], ["O", 0.9551, 0.0794, 0.7881], ["O", 0.705, 0.1261, 0.3711], ["O", 0.1705, 0.796, 0.0329], ["Mg", 0.4119, 0.1609, 0.0855], ["Ga", 0.4723, 0.4263, 0.4536], ["O", 0.6008, 0.6952, 0.8399], ["O", 0.3649, 0.8062, 0.4614], ["Ga", 0.9902, 0.9641, 0.6922], ["Mg", 0.3609, 0.953, 0.364], ["O", 0.7879, 0.808, 0.7301], ["Mg", 0.516, 0.1677, 0.388], ["O", 0.3525, 0.1733, 0.4547], ["Mg", 0.2926, 0.6134, 0.7775], ["O", 0.0538, 0.2886, 0.7436], ["Mg", 0.2947, 0.737, 0.1225], ["O", 0.0665, 0.2132, 0.209], ["Ga", 0.0258, 0.2424, 0.3591], ["Ga", 0.5498, 0.4834, 0.8032], ["Ga", 0.696, 0.7037, 0.3656], ["O", 0.6912, 0.1392, 0.8525], ["O", 0.0176, 0.0167, 0.0366], ["O", 0.6081, 0.2764, 0.0346], ["O", 0.1468, 0.6482, 0.8518], ["Mg", 0.8091, 0.0733, 0.4969], ["O", 0.2074, 0.9815, 0.4239], ["O", 0.9022, 0.8813, 0.1829], ["O", 0.5127, 0.9938, 0.4159], ["Ga", 0.6369, 0.8305, 0.7546], ["Mg", 0.1799, 0.8229, 0.8627], ["O", 0.9043, 0.3436, 0.3443], ["Ga", 0.1627, 0.0539, 0.993], ["Mg", 0.7425, 0.3004, 0.4221], ["O", 0.6875, 0.3325, 0.2633], ["O", 0.7689, 0.851, 0.3803], ["Mg", 0.6696, 0.3612, 0.6268], ["Mg", 0.6744, 0.1052, 0.6931], ["O", 0.036, 0.6143, 0.1726], ["Mg", 0.8683, 0.0871, 0.9383], ["O", 0.7806, 0.4405, 0.5222], ["O", 0.2674, 0.5661, 0.0951], ["O", 0.1309, 0.272, 0.4692], ["O", 0.5354, 0.9132, 0.8517], ["O", 0.7749, 0.9485, 0.9558], ["O", 0.5259, 0.8182, 0.6366], ["O", 0.8814, 0.6011, 0.7896], ["O", 0.4634, 0.1155, 0.9323], ["Ga", 0.0352, 0.5473, 0.8005], ["Ga", 0.3519, 0.7974, 0.6243], ["Ga", 0.026, 0.3175, 0.9019], ["O", 0.2185, 0.0062, 0.8552], ["Mg", 0.116, 0.6121, 0.02], ["O", 0.9045, 0.6701, 0.5514], ["O", 0.4127, 0.3649, 0.3187], ["Mg", 0.7414, 0.6167, 0.9113], ["O", 0.0532, 0.4658, 0.9353], ["O", 0.6175, 0.5201, 0.6667], ["O", 0.324, 0.326, 0.0934], ["O", 0.4734, 0.5778, 0.4393], ["O", 0.1347, 0.2212, 0.9647], ["Ga", 0.2732, 0.3101, 0.4057], ["Ga", 0.0479, 0.983, 0.4564], ["O", 0.6842, 0.6894, 0.5181], ["Mg", 0.1602, 0.3457, 0.6248], ["Ga", 0.9071, 0.7953, 0.3133], ["Mg", 0.5777, 0.6183, 0.1162], ["Mg", 0.8898, 0.5118, 0.4172], ["Mg", 0.4204, 0.7051, 0.3442]]}, "structure_after_r2scan": {"lattice_angstrom": [[11.568, 0.104, -0.206], [0.104, 11.566, 0.068], [-0.206, 0.068, 11.457]], "sites_fractional": [["O", 0.3819, 0.5066, 0.8539], ["O", 0.3228, 0.7755, 0.7971], ["O", 0.3517, 0.9643, 0.6349], ["Ga", 0.1237, 0.5638, 0.2935], ["Ga", 0.0711, 0.6502, 0.5626], ["Mg", 0.9583, 0.0576, 0.1879], ["O", 0.2521, 0.6448, 0.3495], ["O", 0.9622, 0.0854, 0.3796], ["Ga", 0.5054, 0.8397, 0.1596], ["O", 0.6491, 0.5026, 0.9322], ["Ga", 0.3296, 0.4574, 0.1907], ["Mg", 0.434, 0.2523, 0.6302], ["O", 0.5724, 0.3038, 0.5013], ["Ga", 0.1842, 0.2186, 0.1055], ["Mg", 0.7537, 0.3779, 0.978], ["O", 0.5439, 0.3286, 0.7626], ["Mg", 0.3014, 0.5629, 0.5057], ["Mg", 0.2029, 0.8005, 0.4162], ["O", 0.0446, 0.5589, 0.4334], ["Ga", 0.5718, 0.2338, 0.8921], ["Mg", 0.6773, 0.166, 0.1942], ["Mg", 0.7877, 0.5775, 0.6404], ["O", 0.2755, 0.1983, 0.6849], ["Mg", 0.2762, 0.4485, 0.9666], ["O", 0.92, 0.6955, 0.9645], ["O", 0.3618, 0.8446, 0.2242], ["Ga", 0.4558, 0.7785, 0.8828], ["O", 0.5728, 0.7584, 0.2881], ["O", 0.0028, 0.8614, 0.8116], ["O", 0.1821, 0.7581, 0.584], ["O", 0.0368, 0.8252, 0.3972], ["O", 0.8327, 0.6411, 0.3092], ["O", 0.8708, 0.2923, 0.8906], ["O", 0.5118, 0.171, 0.2152], ["O", 0.6165, 0.9489, 0.1406], ["Mg", 0.5442, 0.645, 0.5846], ["O", 0.7115, 0.6881, 0.0755], ["Mg", 0.8632, 0.6072, 0.1305], ["Mg", 0.6296, 0.0103, 0.9539], ["Mg", 0.6498, 0.9579, 0.3291], ["Mg", 0.3935, 0.0395, 0.7934], ["O", 0.382, 0.6323, 0.6321], ["Ga", 0.8405, 0.3229, 0.1997], ["Mg", 0.9535, 0.8693, 0.9932], ["O", 0.4511, 0.7438, 0.0409], ["O", 0.2041, 0.4195, 0.2873], ["O", 0.8353, 0.173, 0.1343], ["O", 0.108, 0.042, 0.6177], ["O", 0.7814, 0.2039, 0.6018], ["Ga", 0.2562, 0.0798, 0.5588], ["O", 0.3401, 0.394, 0.5302], ["Mg", 0.5434, 0.3477, 0.1807], ["Mg", 0.9014, 0.2519, 0.7182], ["O", 0.518, 0.1056, 0.6657], ["Mg", 0.1463, 0.144, 0.7922], ["Mg", 0.7516, 0.8489, 0.0946], ["O", 0.1576, 0.5187, 0.6467], ["O", 0.4764, 0.5031, 0.1532], ["Mg", 0.8055, 0.8185, 0.5742], ["O", 0.9138, 0.9498, 0.5685], ["O", 0.6909, 0.945, 0.6365], ["Ga", 0.9413, 0.7086, 0.7945], ["O", 0.8576, 0.4406, 0.0984], ["O", 0.266, 0.0771, 0.1113], ["Ga", 0.5171, 0.9673, 0.5797], ["O", 0.963, 0.109, 0.7914], ["O", 0.7042, 0.1172, 0.3674], ["O", 0.1646, 0.8232, 0.0172], ["Mg", 0.4101, 0.1574, 0.083], ["Ga", 0.4843, 0.4228, 0.4407], ["O", 0.5733, 0.6873, 0.8372], ["O", 0.3666, 0.8143, 0.4567], ["Ga", 0.9876, 0.9811, 0.7081], ["Mg", 0.3583, 0.9601, 0.3589], ["O", 0.7751, 0.7437, 0.758], ["Mg", 0.5204, 0.1657, 0.3871], ["O", 0.3548, 0.1662, 0.4533], ["Mg", 0.2773, 0.6112, 0.7568], ["O", 0.0534, 0.3311, 0.7405], ["Mg", 0.2864, 0.7382, 0.1061], ["O", 0.0729, 0.2032, 0.2102], ["Ga", 0.0331, 0.2298, 0.3606], ["Ga", 0.5364, 0.501, 0.8101], ["Ga", 0.701, 0.7089, 0.3718], ["O", 0.6982, 0.1372, 0.861], ["O", 0.0189, 0.0232, 0.0325], ["O", 0.6205, 0.286, 0.0366], ["O", 0.1137, 0.6554, 0.826], ["Mg", 0.8199, 0.0699, 0.4854], ["O", 0.2022, 0.9862, 0.422], ["O", 0.9005, 0.8768, 0.1745], ["O", 0.5155, 0.994, 0.4201], ["Ga", 0.6371, 0.8279, 0.7493], ["Mg", 0.1713, 0.8275, 0.8401], ["O", 0.9113, 0.3353, 0.3491], ["Ga", 0.1732, 0.9888, 0.0124], ["Mg", 0.7443, 0.295, 0.4311], ["O", 0.6939, 0.3344, 0.2659], ["O", 0.7793, 0.8556, 0.3865], ["Mg", 0.6684, 0.3653, 0.634], ["Mg", 0.6842, 0.1015, 0.6982], ["O", 0.03, 0.6262, 0.1797], ["Mg", 0.8639, 0.1074, 0.9421], ["O", 0.7919, 0.4372, 0.5337], ["O", 0.2498, 0.5719, 0.0884], ["O", 0.1408, 0.2673, 0.4709], ["O", 0.5359, 0.9138, 0.8504], ["O", 0.7908, 0.9456, 0.9649], ["O", 0.5202, 0.8115, 0.6326], ["O", 0.9004, 0.5409, 0.7785], ["O", 0.4681, 0.121, 0.9315], ["Ga", 0.0553, 0.5027, 0.7736], ["Ga", 0.3479, 0.7956, 0.6198], ["Ga", 0.0207, 0.3259, 0.9136], ["O", 0.2257, 0.0009, 0.86], ["Mg", 0.0827, 0.6224, 0.0126], ["O", 0.9337, 0.6951, 0.6175], ["O", 0.415, 0.3546, 0.3127], ["Mg", 0.742, 0.6496, 0.906], ["O", 0.1013, 0.4598, 0.9331], ["O", 0.6229, 0.5213, 0.6782], ["O", 0.3101, 0.3211, 0.0875], ["O", 0.4845, 0.575, 0.4344], ["O", 0.1336, 0.2213, 0.9511], ["Ga", 0.2799, 0.3061, 0.3981], ["Ga", 0.0483, 0.9731, 0.47], ["O", 0.7005, 0.6854, 0.5264], ["Mg", 0.1821, 0.3423, 0.6228], ["Ga", 0.9124, 0.7905, 0.3072], ["Mg", 0.5678, 0.5985, 0.055], ["Mg", 0.89, 0.4972, 0.413], ["Mg", 0.4192, 0.7067, 0.3438]]}, "run_times": ["r²SCAN and HSE06 on the channel in our DFT code, 2 runs (3 to 12 atoms): 24 to 45 s each on 16 vCPUs (AMD EPYC, Intel Xeon).", "melt, quench and vibrations of the glass with PET-MAD, 6 runs (132 atoms): 2,598 to 3,046 s each on 4 vCPUs (AMD EPYC).", "r²SCAN relaxation of the glass in our DFT code, 6 runs (132 atoms): 172 to 951 s each on 16 vCPUs (AMD EPYC, Intel Xeon).", "levels of the glass in our DFT code, once with HSE06 and twice with dielectric-dependent PBE0, 6 runs (132 atoms): 370 to 1,791 s each on 16 vCPUs (AMD EPYC, Intel Xeon).", "melt and quench of the film with PET-MAD, 16 runs (166 atoms): 1,949 to 3,165 s each on 4 vCPUs (AMD EPYC).", "relaxation of the sheet on the film with PET-MAD and D3, 16 runs (202 atoms): 520 to 749 s each on 4 vCPUs (AMD EPYC).", "r²SCAN+rVV10 relaxation of the stack in our DFT code, 16 runs (202 atoms): 81 to 193 s each on 16 vCPUs (AMD EPYC, Intel Xeon)."]}